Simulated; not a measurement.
{"material": "amorphous Ge₆S₅₇Se₃₇", "family": "selector and phase-change alloys", "design": {"base": "S", "second": "Ge", "second_percent": 6, "third": "Se", "third_percent": 37, "fourth": null, "fourth_percent": 0}, "nominal_atomic_percent": {"Ge": 6.0, "S": 57.0, "Se": 37.0}, "method": "One cell of this glass, which learned potentials quenched from the melt and DFT then relaxed. One cell's values scatter about the glass's. The melts were cooled under a load, which was chosen to bring six trial glasses near their measured densities. So fast a quench leaves more disorder than a real glass has, and the composition may really crystallise or unmix. VASP then calculated the cells in r²SCAN+rVV10 at one k-point, without spin. A cell counts as relaxed if no force is over 0.15 eV/Å. A learned potential proposes how the ions follow a strain or a field, and directions in which it slides are pinned. That can leave one cell's modulus a fifth too high. The moduli are Voigt's averages, an upper bound. Neighbours are counted within 0.4 Å of the sum of their covalent radii but not across four-membered rings, and their means are over the atoms. The mean bond length averages each kind of bond's median. The formation energy is from the elements' crystals and molecules, whose runs had their own cutoff and k-meshes, with no correction. The electrons' responses are plain r²SCAN's. The spectrum is of independent electrons on a finer mesh, with the empty bands raised by HSE06's shift. Tauc's line is fitted where α is 100,000 to 400,000 per cm. The index is at 1550 nm, from that spectrum alone. The index leaves out the defects' absorption, below the Tauc gap or under 0.25 eV in r²SCAN. A nearly gapless cell's index can be a fifth from the others'.", "check_against_measurements": {"summary": "Against measurements on chalcogenide films and glasses, this method's mean error, and its root-mean-square error in a change, were: density 3% low and 4% (32 cases, and 1 with no value); Young's modulus 14% low and 20% (32 cases); index 7% high and 11% (18 cases); dielectric constant κ 4% high and 24% (8 cases, and 2 with no value); Tauc gap 22% low and 29% (27 cases). Over amorphous materials of all sorts, they were 1% high and 2% for 50 bond lengths, and 1% high and 13% for 53 coordination numbers. Between like materials the Tauc gap did no better than predicting no change. There were too few cases to judge dielectric constant κ. No formation energy or thermal conductivity was compared.", "properties": {"density": {"bar": "met", "least_change_taken_as_resolved": "10%"}, "Young's modulus": {"bar": "missed, with an error in a change of 20%, against a bar of 13% and 44% for predicting no change", "least_change_taken_as_resolved": "22%"}, "refractive index": {"bar": "missed, with an error in a change of 11%, against a bar of 3.5% and 22% for predicting no change", "least_change_taken_as_resolved": "13%"}, "mean bond length": {"bar": "missed, with an error in a change of 2.7% among films, against a bar of 2% and 22% for predicting no change", "least_change_taken_as_resolved": "4%"}, "mean coordination number": {"bar": "missed, with an error in a change of 13% (15% among films), against a bar of 10% and 69% for predicting no change", "least_change_taken_as_resolved": "17%"}}, "failed": {"Tauc gap, between like materials": "an error in a change of 29%, against a bar of 9% and 24% for predicting no change"}}, "atoms_in_the_cell": {"Ge": 6, "S": 57, "Se": 37}, "density_g_per_cm3": 3.045, "youngs_modulus_gpa": 11.766, "mean_coordination": 2.12, "mean_bond_length_angstrom": 2.206, "formation_energy_ev_per_atom": 0.048, "static_dielectric_constant": 5.931, "refractive_index": 2.305, "tauc_gap_ev": 1.905, "bulk_modulus_gpa": 9.323, "shear_modulus_gpa": 4.562, "electronic_dielectric_constant": 5.281, "hse06_gap_between_levels_at_gamma_ev": 2.297, "failures": [], "structure_from_the_learned_potential": {"cubic_cell_side_angstrom": 14.215, "positions_angstrom": {"Ge": [[3.463, 13.172, 8.076], [4.228, 10.293, 8.269], [10.374, 11.021, 6.63], [10.459, 0.272, 7.517], [9.536, 2.395, 4.999], [9.828, 12.825, 1.765]], "S": [[8.033, 9.714, 2.09], [5.499, 0.704, 10.126], [0.055, 13.28, 1.999], [2.775, 1.414, 5.381], [2.636, 13.956, 4.332], [4.526, 0.953, 8.403], [8.711, 0.705, 6.185], [1.695, 11.971, 13.362], [9.522, 1.963, 2.789], [8.157, 12.738, 3.276], [14.028, 6.297, 6.221], [2.144, 1.687, 10.903], [6.027, 5.04, 12.009], [0.038, 3.316, 1.708], [12.024, 6.576, 6.01], [10.932, 6.71, 0.775], [1.086, 5.067, 13.178], [5.781, 5.726, 10.088], [9.418, 5.832, 8.24], [2.784, 5.032, 12.179], [1.632, 9.765, 4.318], [8.529, 6.825, 3.42], [12.075, 12.049, 14.048], [0.637, 11.804, 7.214], [4.725, 12.616, 13.478], [1.138, 4.656, 9.428], [1.28, 13.648, 7.647], [4.755, 4.26, 9.053], [12.01, 7.202, 13.294], [5.878, 8.672, 4.612], [7.544, 12.48, 11.724], [4.816, 2.206, 4.966], [10.834, 9.633, 8.363], [0.618, 13.613, 12.999], [8.718, 3.703, 1.969], [12.686, 0.427, 2.293], [11.823, 2.023, 7.595], [8.23, 4.161, 5.406], [12.257, 3.781, 1.841], [8.206, 11.586, 6.787], [4.44, 7.411, 5.429], [11.902, 4.295, 11.133], [4.889, 10.648, 13.936], [12.15, 5.838, 2.156], [10.906, 13.237, 12.887], [2.966, 8.34, 1.463], [2.618, 8.767, 8.02], [7.266, 8.379, 0.865], [3.714, 11.808, 9.83], [14.047, 9.078, 3.803], [9.871, 0.158, 0.083], [11.31, 13.575, 3.34], [6.993, 6.657, 2.224], [5.831, 0.751, 4.12], [5.563, 2.869, 1.289], [7.456, 3.075, 0.514], [11.701, 12.816, 6.744]], "Se": [[5.521, 9.601, 12.078], [11.884, 2.494, 5.436], [9.09, 1.926, 10.643], [0.627, 2.926, 13.86], [12.597, 12.065, 10.239], [4.794, 5.368, 4.826], [11.555, 5.534, 7.994], [0.488, 4.744, 4.834], [1.942, 8.516, 13.581], [10.778, 2.688, 12.122], [0.754, 14.079, 10.814], [8.333, 4.009, 7.607], [12.888, 9.183, 7.857], [0.307, 10.072, 13.652], [10.437, 10.782, 0.717], [6.557, 11.461, 2.547], [3.435, 5.021, 2.834], [7.77, 7.958, 5.353], [2.514, 7.877, 10.121], [14.166, 10.824, 9.289], [4.558, 5.905, 13.396], [6.256, 9.057, 8.568], [7.728, 10.86, 8.829], [7.773, 10.315, 12.122], [0.511, 6.802, 9.928], [1.561, 6.233, 3.273], [10.954, 6.256, 11.592], [12.745, 10.941, 3.838], [10.727, 9.974, 4.507], [9.785, 14.065, 9.747], [1.926, 0.151, 2.209], [6.829, 13.404, 13.579], [5.268, 0.779, 1.886], [4.037, 1.338, 11.843], [2.795, 10.269, 2.436], [4.353, 11.733, 6.392], [2.829, 4.884, 8.089]]}}, "structure_relaxed_by_dft": {"cubic_cell_side_angstrom": 14.14, "positions_angstrom": {"Ge": [[3.453, 12.812, 7.955], [4.292, 9.954, 8.161], [10.293, 11.029, 6.601], [10.43, 0.312, 7.565], [9.505, 2.534, 5.133], [9.762, 12.899, 1.694]], "S": [[8.004, 9.787, 1.895], [5.622, 0.165, 10.034], [14.135, 13.608, 1.895], [2.948, 0.981, 5.542], [2.771, 13.719, 4.132], [4.747, 0.539, 8.286], [8.629, 0.915, 6.377], [1.7, 11.961, 13.628], [9.568, 2.082, 2.897], [8.132, 12.713, 3.264], [13.706, 6.355, 6.2], [2.356, 1.402, 10.667], [5.817, 5.164, 11.917], [13.97, 3.681, 1.839], [11.738, 6.335, 5.724], [10.884, 7.17, 0.568], [0.835, 4.563, 12.659], [5.628, 5.566, 9.915], [9.138, 6.136, 8.034], [2.792, 4.168, 12.422], [1.761, 9.847, 4.405], [8.773, 7.046, 3.377], [12.131, 12.187, 13.946], [0.558, 11.371, 7.267], [4.791, 12.465, 13.337], [1.116, 4.41, 9.161], [1.228, 13.229, 7.546], [4.662, 3.939, 9.09], [11.729, 7.423, 12.816], [5.937, 8.633, 4.495], [7.83, 12.242, 11.818], [4.745, 2.104, 5.055], [10.608, 9.631, 8.389], [0.678, 13.532, 12.937], [8.773, 3.785, 2.0], [12.537, 0.656, 2.559], [11.876, 1.999, 7.662], [8.16, 4.339, 5.26], [12.141, 4.494, 2.158], [8.104, 11.616, 6.645], [4.632, 7.298, 5.417], [11.473, 4.448, 10.859], [4.925, 10.503, 13.846], [12.304, 6.566, 1.881], [11.159, 13.598, 12.873], [2.982, 8.279, 1.535], [2.774, 8.323, 7.928], [7.171, 8.352, 0.873], [3.648, 11.432, 9.713], [14.104, 9.073, 4.041], [9.934, 0.414, 0.131], [11.217, 13.485, 3.377], [7.221, 6.639, 2.28], [5.957, 0.876, 4.076], [5.612, 2.965, 1.252], [7.541, 3.109, 0.54], [11.655, 12.794, 6.728]], "Se": [[5.637, 9.496, 11.987], [11.866, 2.533, 5.518], [8.8, 1.867, 10.526], [14.128, 2.926, 13.915], [12.444, 11.8, 10.262], [4.883, 5.255, 4.78], [11.094, 5.323, 7.688], [0.634, 4.738, 5.158], [1.896, 8.47, 13.61], [10.396, 2.843, 11.947], [0.95, 13.75, 10.736], [7.681, 4.532, 7.377], [12.558, 8.849, 7.969], [0.317, 10.074, 13.832], [10.423, 10.94, 0.52], [6.503, 11.425, 2.61], [3.382, 4.966, 2.88], [7.893, 8.192, 5.274], [2.666, 7.518, 10.046], [13.977, 10.486, 9.378], [4.147, 5.911, 13.139], [6.45, 8.998, 8.55], [7.522, 11.106, 8.701], [7.914, 10.07, 12.226], [0.614, 6.551, 9.887], [1.605, 6.241, 3.509], [10.494, 6.381, 11.332], [12.76, 10.884, 3.752], [10.731, 9.981, 4.478], [9.772, 13.981, 9.785], [1.845, 0.524, 2.292], [6.904, 13.224, 13.567], [5.258, 0.905, 1.915], [4.236, 1.131, 11.644], [2.856, 10.249, 2.443], [4.354, 11.376, 6.268], [2.871, 4.585, 7.908]]}}, "run_times": ["melt and quench on a learned NEP in LAMMPS, and an anneal on PET-MAD-S 1.6, 6 runs (100 atoms): 1,109 to 1,261 s each on 4 vCPUs (AMD EPYC).", "r²SCAN+rVV10 relaxation in VASP, 6 runs (100 atoms): 770 to 5,862 s each on 16 vCPUs (AMD EPYC, Intel Xeon).", "r²SCAN response to a field in VASP, 4 runs (100 atoms): 2,533 to 3,601 s each on 16 vCPUs (AMD EPYC).", "r²SCAN+rVV10 force constants in VASP, 4 runs (100 atoms): 433 to 800 s each on 16 vCPUs (AMD EPYC, Intel Xeon).", "r²SCAN+rVV10 elastic constants in VASP, 5 runs (100 atoms): 1,065 to 1,497 s each on 16 vCPUs (AMD EPYC, Intel Xeon).", "HSE06 levels in VASP, 4 runs (100 atoms): 178 to 251 s each on 16 vCPUs (AMD EPYC, Intel Xeon).", "r²SCAN optical spectrum in VASP, 4 runs (100 atoms): 477 to 992 s each on 16 vCPUs (AMD EPYC, Intel Xeon).", "r²SCAN+rVV10 elastic constants in VASP, with no result: 1,386 s on 16 vCPUs (Intel Xeon)."]}